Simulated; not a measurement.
{"formula": "RbMg4Bi2As", "space_group": "P4/mmm", "property": "refractive index and optical absorption", "method": {"name": "r²SCAN with spin–orbit coupling, by independent particles, with the shift that would give HSE06's gap without the coupling, and without excitons, local fields or phonons", "program": "dft", "known_error": "In our tests it missed 15 measured gaps of compounds of Tl, Pb or Bi by 0.4 eV on average, mostly too low, and eight refractive indices were 4% too high."}, "notes": ["Each transition is smeared by 0.1 eV, which limits how well an onset is placed.", "The remaining notes are on the crystal's structure and ground state.", "The ground state's two gaps alone don't show whether spin–orbit coupling has inverted the bands.", "Without spin–orbit coupling, the gap in r²SCAN+rVV10 of a compound of Pb, Bi or Po can be far wider than the real one, as it is in PbTe and Bi₂Te₃.", "With spin–orbit coupling a gap in r²SCAN+rVV10 is usually too narrow, unless the bands are inverted, so it needn't be nearer the real one than the gap without."], "caution": "Some of these results are doubtful; see the notes after them.", "values": {"refractive_index_at_long_wavelengths": 3.1, "electronic_permittivity": 9.6, "refractive_index_at_589_nm": 3.56, "refractive_index_at_589_nm_by_polarisation": {"across c": 3.56, "along c": 3.54}, "birefringence_at_long_wavelengths": 0.117, "birefringence_at_589_nm": 0.025, "abbe_number": null, "onset_of_direct_absorption_at_1_per_μm_eV": 0.87, "onset_above_band_gap_eV": 0.23, "onset_of_direct_absorption_at_10_per_μm_eV": 2.32, "direct_absorption_at_589_nm_per_μm": 6.1, "efficiency_of_an_ideal_solar_cell_0.5_μm_thick_by_direct_absorption_percent": 17.5}, "structure": {"cell": {"a": 4.636, "c": 10.965}, "sites": [["Rb", "1a", 0, 0, 0], ["Mg", "4i", 0, 0.5, 0.3476], ["Bi", "2h", 0.5, 0.5, 0.1953], ["As", "1b", 0, 0, 0.5]], "relaxed_in": "r²SCAN+rVV10", "starting_structure": "a calculated one from the Open Quantum Materials Database"}, "ground_state": {"method": "r²SCAN+rVV10", "program": "dft", "energy_above_hull_meV_per_atom": 19, "magnetic_order": "none"}, "notes_on_the_results": {"notes": ["Every transition is moved up by 0.13 eV, which without the coupling would make the least direct gap 1.12 eV, as in HSE06. The coupling narrows r²SCAN's least direct gap by 0.46 eV, to 0.53 eV, which the shift makes 0.66 eV. It narrows r²SCAN's band gap by 0.33 eV, and the same change turns the 0.97 eV in HSE06 into 0.64 eV.", "Some polarisation reaches 1 per μm at 0.75 eV, and at 1.17 eV all of them do, a spread of 0.42 eV. By axis, it is first reached at 1.17 eV across c and 0.75 eV along c.", "Up to 8 eV, the mean ε₂, smoothed by 0.1 eV, has a peak of 19 at 3.9 eV.", "Light of 589 nm lies above the direct gap, so the index there is the real part of a complex one, which we haven't tested and which can change fast with the wavelength. The mean index rises by 0.5191 from 656 to 486 nm, for an Abbe number of 4.9, which doesn't count, since the crystal absorbs at or near those wavelengths.", "Sunlight (AM1.5G) offers 61.1 mA/cm² above the band gap of 0.64 eV, of which a film 500 nm thick on a mirror, with no reflection at its front, absorbs 51.7. With only the radiative loss of a perfect absorber with that gap, a film's efficiency would be 17.5%.", "Without the coupling, by the same functional and shift, absorption would reach 1 per μm at 1.21 eV, which is 0.24 eV above its band gap of 0.97 eV; the spread between polarisations would be 0.41 eV; at 589 nm the absorption would be 5.7 per μm and the index 3.58; a film's efficiency would be 23.7%."]}, "run_times": {"this_property": ["r²SCAN single point, 2 runs (8 atoms): 4 s (75 k-points) and 7 s (192 k-points) on 4 vCPUs (AMD EPYC).", "r²SCAN single point with band energies, 2 runs (8 atoms, 100 k-points): 8 s (bands at 14 k-points) and 12 s (bands at 78 k-points) on 4 vCPUs (AMD EPYC).", "HSE06 single point with band energies (8 atoms, 64 k-points, bands at 2 k-points): 21 s on 16 vCPUs (Intel Xeon).", "r²SCAN+SOC single point with band energies (8 atoms, 64 k-points, with a search for the band edges over many further k-points): 6 s on 16 vCPUs (AMD EPYC).", "r²SCAN+SOC ground state and band symmetries (8 atoms, 144 k-points): 25 s on 16 vCPUs (AMD EPYC).", "r²SCAN+SOC single point with independent-particle optics (8 atoms, 147 k-points, 9,408-point k-mesh for the optics, 178 bands): 4.4 min on 16 vCPUs (AMD EPYC).", "r²SCAN single point with independent-particle optics (8 atoms, 147 k-points, 9,408-point k-mesh for the optics, 89 bands): 31 s on 16 vCPUs (AMD EPYC).", "r²SCAN single point with independent-particle optics (8 atoms, 128 k-points, 89 bands, k·p interpolation between the k-points): 36 s on 4 vCPUs (AMD EPYC).", "Together these used 97 vCPU-minutes."]}}